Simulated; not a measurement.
{"formula": "NaGaGe2O6", "space_group": "C2/c", "property": "electronic permittivity and Born charges", "method": {"name": "HSE06 perturbation theory, with the ions held, on the structure from r²SCAN", "program": "dft", "known_error": "In our tests of HSE06 on 19 crystals without moments, the electronic permittivity was typically 2% from the measured one, and at worst 35% too low."}, "notes": ["The indices and the reflectance, at normal incidence, hold well below the gap and above the vibrations, and the polarisability is by Clausius and Mossotti's relation. A single permittivity is a mean over directions, and the single index and the reflectance follow from the mean electronic permittivity. The principal indices are listed lowest first, and the birefringence is their spread.", "Tensors have x along a and y in the plane of a and b, and a Born tensor is that of the atom at its site's listed position, with a row for each direction of the field. An element's sites are numbered in the structure's order.", "The structure's stability wasn't tested in HSE06.", "The remaining notes are on the crystal's structure and ground state.", "The gap in r²SCAN is typically 20 to 30% too narrow, by our tests."], "structure": {"cell": {"a": 9.92, "b": 8.81, "c": 5.465, "beta": 107.34}, "sites": [["Na", "4e", 0, 0.1959, 0.25], ["Ga", "4e", 0, 0.593, 0.25], ["Ge", "8f", 0.2116, 0.0962, 0.7734], ["O", "8f", 0.1034, 0.4188, 0.1269], ["O", "8f", 0.1374, 0.0132, 0.9946], ["O", "8f", 0.142, 0.2749, 0.692]], "relaxed_in": "r²SCAN", "starting_structure": "a measured one from the Crystallography Open Database"}, "values": {"electronic_permittivity": 3.16, "refractive_index": 1.78, "principal_refractive_indices": [1.769, 1.778, 1.787], "birefringence": 0.018, "reflectance_below_the_gap": 0.078, "electronic_polarisability_Å3_per_formula_unit": 11.4, "electronic_permittivity_tensor": [[3.16, 0, 0.03], [0, 3.16, 0], [0.03, 0, 3.16]], "born_charges_e": [{"site": "Na", "mean": 1.14, "tensor": [[1.15, 0, 0.01], [0, 1.11, 0], [0.02, 0, 1.14]]}, {"site": "Ga", "mean": 3.45, "tensor": [[3.65, 0, 0.06], [0, 3.42, 0], [0.08, 0, 3.29]]}, {"site": "Ge", "mean": 3.39, "tensor": [[3.13, -0.5, -0.04], [-0.07, 3.45, -0.02], [-0.05, 0.09, 3.6]]}, {"site": "O1", "mean": -1.97, "tensor": [[-2.27, 0.43, -0.27], [0.29, -1.65, -0.28], [-0.23, -0.16, -1.99]]}, {"site": "O2", "mean": -1.85, "tensor": [[-1.47, -0.24, 0.3], [-0.21, -1.71, 0.66], [0.28, 0.77, -2.37]]}, {"site": "O3", "mean": -1.87, "tensor": [[-1.79, 0.67, -0.02], [0.66, -2.35, 0.05], [-0.05, 0.07, -1.45]]}]}, "ground_state": {"method": "r²SCAN", "program": "dft", "energy_above_hull_meV_per_atom": 0, "magnetic_order": "none"}, "run_times": {"this_property": ["HSE06 single point (20 atoms, 12 k-points): 8 s on 16 vCPUs (AMD EPYC).", "HSE06 DFPT permittivity and Born charges with their ground state (20 atoms, 12 k-points, further k-points of its own for the field's response): 2.0 min on 16 vCPUs (Intel Xeon).", "Together these used 35 vCPU-minutes."]}}